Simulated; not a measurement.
{"formula": "CrPoO2", "space_group": "R-3m", "property": "relaxed structure and formation energy", "method": {"name": "r²SCAN+U (U = 1 eV on Cr)", "program": "our DFT code", "known_error": "On oxides and halides with a U in our tests, it missed measured formation enthalpies by 0.03 eV per atom and volumes by 1% on average."}, "notes": ["DFT took every step of the relaxation. No distortion of lower symmetry was looked for, except any that an order of spins or orbitals brings, so the crystal may be unstable against one.", "The values with spin–orbit coupling rest on a further run, with no atom moved and the spins started along c. All the others leave it out. In our tests on six compounds, our DFT code and VASP differed by 0.01 eV per atom on average in the coupling's effect on the formation energy.", "The hull is built from a list of measured and predicted phases of these elements, in the same method. Most of those were relaxed by a learned potential and then loosely by DFT, which in a few left the potential's cell as it was.", "The energies of the metals with a U, and of O₂, F₂ and Cl₂, each have a shift that is fitted to measured formation enthalpies.", "The density takes Po's mass number as 209.", "The states at the Fermi level are averaged over about 0.1 eV.", "Our list of phases has no other structure of this formula, so none was compared.", "Nearly all the compounds of Po from which the hull is built are copies of like elements' compounds, so a missing competing phase is likelier than usual.", "Polonium has no stable isotope, so this crystal is radioactive.", "r²SCAN+U can choose the wrong magnetic order, or give one to a crystal that really has none."], "caution": "Some of these results are doubtful; see the notes after them.", "values": {"formation_energy_eV_per_atom": -1.383, "energy_above_hull_meV_per_atom": 330, "band_gap_eV": 0.0, "states_at_fermi_level_per_eV_per_atom": 0.34, "unenhanced_sommerfeld_coefficient_mJ_per_K2_per_mol_of_atoms": 0.81, "density_g_per_cm3": 8.3, "volume_Å3_per_atom": 14.65, "magnetic_order": "ferromagnetic", "kind_of_order_is_decided_in_this_method": true, "net_moment_μB_per_formula_unit": 3.16, "formation_energy_with_spin_orbit_eV_per_atom": -1.399, "band_gap_with_spin_orbit_eV": 0.0, "states_at_fermi_level_with_spin_orbit_per_eV_per_atom": 0.26, "dimensions_of_bonding": 3, "is_polar": false, "nearest_neighbours_Å": {"Cr–O": 2.06, "Po–O": 2.4}, "neighbours": {"Cr": "6 O at 2.06 Å [CrO₆ octahedron, angles 79 to 101°]", "Po": "2 O at 2.40 Å (180° apart)", "O": "3 Cr at 2.06 Å and 1 Po at 2.40 Å"}, "shortest_distances_of_other_pairs_Å": {"Cr–Cr": 3.18, "Po–Po": 3.18, "Cr–Po": 3.81}, "lowest_mixture_of_other_formulas": [{"formula": "Cr2O3", "space_group": "R-3c", "share_of_atoms": 0.625, "formation_energy_eV_per_atom": -2.375, "structure_is_from": "the Materials Project"}, {"formula": "Po", "space_group": "P3_221", "share_of_atoms": 0.188, "formation_energy_eV_per_atom": -0.033, "lies_below_the_elements_reference": true, "structure_is_by_analogy": true}, {"formula": "PoO2", "space_group": "Pbca", "share_of_atoms": 0.188, "formation_energy_eV_per_atom": -1.189, "structure_is_by_analogy": true}], "energy_above_that_mixture_meV_per_atom": 330}, "structure": {"cell": {"a": 3.183, "c": 20.027}, "sites": [["Cr", "3a", 0, 0, 0], ["Po", "3b", 0, 0, 0.5], ["O", "6c", 0, 0, 0.3801]], "relaxed_in": "r²SCAN+U (U = 1 eV on Cr)", "before_relaxation": {"source": "a guess, made by putting other elements into another crystal's structure, with its cell estimated from like compounds, by learned potentials and a fit to DFT's volumes", "space_group": "R-3m", "cell": {"a": 3.219, "c": 19.822}, "sites": [["Cr", "3a", 0, 0, 0], ["Po", "3b", 0, 0, 0.5], ["O", "6c", 0, 0, 0.3827]]}}, "notes_on_the_results": {"notes": ["One compound that might be among its lowest competing phases, CrPo₅O₈ (structure by analogy, space group P2_1/c, with 112 atoms in its primitive cell), went uncalculated, so the energy above the hull may be too low.", "Through its 6 O, Cr shares edges with 6 Cr. That count leaves out Po.", "The formation energy is relative to Cr's fitted energy, simple cubic Po and O₂'s fitted energy.", "The PoO₂ in the mixture lies 73 meV per atom below a measured form, which is in space group Fm-3m (COD 1534201).", "The relaxed crystal is itself among the listed phases, one built by analogy with a form of CrTeO₂.", "Occupations of the d shells' natural orbitals, out of 1 for each spin, with U = 1 eV on Cr: Cr, majority 0.98 × 3, 0.33 × 2 and minority 0.21 × 2, 0.07 × 3.", "The electrons with a U may settle in several states, and this is the lowest that a search found in this cell.", "The crystal comes out as a metal with its U, which suits insulators: a U favours moments, and an order of charges or orbitals that would open a gap can be missed."]}, "run_times": {"relaxation_and_ground_state": ["Our DFT code, r²SCAN+U single point, 19 runs: from 6 s (4 atoms, 432 k-points, light settings) to 24 s (4 atoms, 1,600 k-points, spin-polarised, light settings) on 4 vCPUs (Intel Xeon), summing to 3.9 min.", "Our DFT code, r²SCAN+U single point, 3 runs (spin-polarised): from 10 s (16 atoms, 108 k-points, light settings) to 84 s (16 atoms, 400 k-points, light settings) on 16 vCPUs, summing to 2.4 min.", "Our DFT code, r²SCAN+U search for the lowest filling of the orbitals, 2 runs (4 atoms, 49 k-points, spin-polarised, light settings): 4 s each on 4 vCPUs (Intel Xeon).", "Our DFT code, r²SCAN+U relaxation (4 atoms, 722 k-points, spin-polarised, 9 steps): 2.4 min on 4 vCPUs (Intel Xeon).", "Our DFT code, r²SCAN+U relaxation, 3 runs (spin-polarised): from 67 s (8 atoms, 361 k-points, 7 steps) to 4.8 min (8 atoms, 2,312 k-points, 7 steps) on 16 vCPUs (Intel Xeon), summing to 8.4 min.", "Our DFT code, r²SCAN+U single point with band energies (4 atoms, 4,624 k-points, bands at 391 k-points, spin-polarised): 24 s on 16 vCPUs (Intel Xeon).", "Our DFT code, r²SCAN+U single point with density of states (4 atoms, 2,700 k-points, spin-polarised): 17 s on 16 vCPUs (Intel Xeon).", "Our DFT code, r²SCAN+U+SOC single point with density of states (4 atoms, 2,700 k-points): 94 s on 16 vCPUs (Intel Xeon).", "Together these used 3.9 vCPU-hours."]}}